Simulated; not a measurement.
{"formula": "Mg3NiRh2Sn3", "space_group": "P-62m", "property": "relaxed structure and formation energy", "method": {"name": "r²SCAN", "program": "dft", "known_error": "On alloys and other crystals with few anions or none in our tests, it missed measured formation enthalpies by 0.05 eV per atom and volumes by 1.5% on average. Its competing phases and elements may have used any of our builds. Put on one zero, their energies agreed within 0.13 meV per atom in nine of ten, but about one magnetic run in fifty ended in another state."}, "notes": ["A learned potential took the relaxation's first steps, and DFT finished it. No distortion of lower symmetry was looked for, except any that an order of spins or orbitals brings, so the crystal may be unstable against one.", "The values with spin–orbit coupling rest on a further run, with no atom moved. All the others leave it out.", "The hull is built from a list of measured and predicted phases of these elements, in the same method. Most of those were relaxed by a learned potential and then loosely by DFT, which in a few left the potential's cell as it was.", "In our tests the cohesive energies of 22 transition metals missed by 0.4 eV per atom on average, and a compound carries its elements' errors in proportion.", "The states at the Fermi level are averaged over about 0.1 eV.", "Our list of phases has no other structure of this formula, so none was compared.", "r²SCAN puts grey tin, the reference for Sn, about 0.1 eV per atom too far below white tin, the metal (against the real difference in Mehl et al., arXiv:2010.07168). So a metal's formation energy can be about 0.1 eV too high for each Sn atom, as our fit to measured intermetallics also finds, with a wide scatter. That changes its energy above the hull only where elemental Sn is a competing phase."], "structure": {"cell": {"a": 7.422, "c": 3.311}, "sites": [["Mg", "3f", 0.3895, 0, 0], ["Ni", "1a", 0, 0, 0], ["Rh", "2d", "1/3", "2/3", 0.5], ["Sn", "3g", 0.7249, 0, 0.5]], "relaxed_in": "r²SCAN", "before_relaxation": {"source": "a calculated one from the Alexandria database", "space_group": "P-62m", "cell": {"a": 7.466, "c": 3.381}, "sites": [["Mg", "3f", 0.3908, 0, 0], ["Ni", "1a", 0, 0, 0], ["Rh", "2d", "1/3", "2/3", 0.5], ["Sn", "3g", 0.7262, 0, 0.5]]}}, "values": {"formation_energy_eV_per_atom": -0.39, "energy_above_hull_meV_per_atom": 46, "cohesive_energy_eV_per_atom": 3.77, "band_gap_eV": 0.0, "states_at_fermi_level_per_eV_per_atom": 0.37, "unenhanced_sommerfeld_coefficient_mJ_per_K2_per_mol_of_atoms": 0.87, "density_g_per_cm3": 7.29, "volume_Å3_per_atom": 17.55, "magnetic_order": "none", "formation_energy_with_spin_orbit_eV_per_atom": -0.388, "band_gap_with_spin_orbit_eV": 0.0, "states_at_fermi_level_with_spin_orbit_per_eV_per_atom": 0.38, "dimensions_of_bonding": 3, "is_polar": false, "nearest_neighbours_Å": {"Ni–Sn": 2.63, "Rh–Sn": 2.72, "Mg–Rh": 2.83}, "neighbours": {"Mg": "4 Rh at 2.83 Å, 1 Ni at 2.89 Å, 6 Sn (2 at 2.99 and 4 at 3.06 Å) and 2 Mg at 3.31 Å", "Ni": "6 Sn at 2.63 Å and 3 Mg at 2.89 Å", "Rh": "3 Sn at 2.72 Å, 6 Mg at 2.83 Å and 2 Rh at 3.31 Å", "Sn": "2 Ni at 2.63 Å, 2 Rh at 2.72 Å, 6 Mg (2 at 2.99 and 4 at 3.06 Å) and 2 Sn at 3.31 Å"}, "shortest_distances_of_other_pairs_Å": {"Ni–Ni": 3.31}, "lowest_mixture_of_other_formulas": [{"formula": "MgNiSn", "space_group": "Pnma", "share_of_atoms": 0.333, "formation_energy_eV_per_atom": -0.274, "structure_is_from": "Alexandria"}, {"formula": "MgRhSn2", "space_group": "Cmcm", "share_of_atoms": 0.222, "formation_energy_eV_per_atom": -0.402, "structure_is_by_analogy": true}, {"formula": "MgRh2Sn", "space_group": "Fm-3m", "share_of_atoms": 0.222, "formation_energy_eV_per_atom": -0.668, "structure_is_from": "the Materials Project"}, {"formula": "Mg2RhSn", "space_group": "P6_3/mmc", "share_of_atoms": 0.222, "formation_energy_eV_per_atom": -0.479, "structure_is_from": "OQMD"}], "energy_above_that_mixture_meV_per_atom": 46}, "notes_on_the_results": {"notes": ["The formation energy is relative to hcp Mg, ferromagnetic fcc Ni, fcc Rh and grey Sn.", "No lower state came from starting with parallel or opposed spins."]}, "run_times": {"relaxation_and_ground_state": ["The learned potential PET-OMat, first guess at the structure, which DFT may not use (9 atoms): 83 s on 4 vCPUs (AMD EPYC).", "r²SCAN single point, 11 runs: from 10 s (9 atoms, 275 k-points, light settings) to 49 s (18 atoms, 150 k-points, spin-polarised, light settings) on 4 vCPUs (AMD EPYC), summing to 4.0 min.", "r²SCAN single point (18 atoms, 198 k-points, spin-polarised, light settings): 38 s on 16 vCPUs (AMD EPYC).", "r²SCAN relaxation (9 atoms, 300 k-points, 6 steps): 35 s on 4 vCPUs (AMD EPYC).", "r²SCAN relaxation (9 atoms, 735 k-points, 5 steps): 15 s on 16 vCPUs (AMD EPYC).", "r²SCAN single point with band energies (9 atoms, 324 k-points, bands at 144 k-points): 11 s on 16 vCPUs (AMD EPYC).", "r²SCAN single point with density of states (9 atoms, 144 k-points, 1,152-point k-mesh for the density of states): 28 s on 4 vCPUs (AMD EPYC).", "r²SCAN+SOC single point with density of states (9 atoms, 144 k-points, 1,152-point k-mesh for the density of states): 22 s on 16 vCPUs (AMD EPYC).", "Together these used 49 vCPU-minutes."]}}